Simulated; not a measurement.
{"formula": "CoIrP", "space_group": "F-43m", "property": "relaxed structure and formation energy", "method": {"name": "r²SCAN", "program": "our DFT code", "known_error": "On compounds other than oxides and halides in our tests, it missed measured formation enthalpies by 0.06 eV per atom and volumes by 1.6% on average. Its competing phases and elements may have used any of our builds. Put on one zero, their energies agreed within 0.13 meV per atom in nine of ten, but about one magnetic run in fifty ended in another state."}, "notes": ["A learned potential took the relaxation's first steps, and DFT finished it. No distortion of lower symmetry was looked for, except any that an order of spins or orbitals brings, so the crystal may be unstable against one.", "The values with spin–orbit coupling rest on a further run, with no atom moved. All the others leave it out. In our tests on six compounds, our DFT code and VASP differed by 0.01 eV per atom on average in the coupling's effect on the formation energy.", "The hull is built from a list of measured and predicted phases of these elements, in the same method. Most of those were relaxed by a learned potential and then loosely by DFT, which in a few left the potential's cell as it was.", "In our tests the cohesive energies of 22 transition metals missed by 0.4 eV per atom on average, and a compound carries its elements' errors in proportion.", "The states at the Fermi level are averaged over about 0.1 eV.", "Our list of phases has no other structure of this formula, so none was compared.", "r²SCAN puts the magnetic metals Cr, Fe and Co too low in energy beside many of their compounds, so one that has been made can seem unstable, most of all where that element is among its competing phases. In our tests, the formation energies of CoSb, Co₂P, Zr₂Co, HfCo₂, FeGe, FeSi and Cr₃Si lay about 0.1 to 0.2 eV per atom above measured ones, but those of Pt's alloys with Cr or Fe (CrPt₃, FePt, FePt₃ and Fe₃Pt) lay about as far below."], "structure": {"cell": {"a": 5.35}, "sites": [["Co", "4a", 0, 0, 0], ["Ir", "4b", 0.5, 0.5, 0.5], ["P", "4c", 0.25, 0.25, 0.25]], "relaxed_in": "r²SCAN", "before_relaxation": {"source": "a calculated one from the Alexandria database", "space_group": "F-43m", "cell": {"a": 5.395}, "sites": [["Co", "4a", 0, 0, 0], ["Ir", "4b", 0.5, 0.5, 0.5], ["P", "4c", 0.25, 0.25, 0.25]]}}, "values": {"formation_energy_eV_per_atom": -0.474, "energy_above_hull_meV_per_atom": 0, "cohesive_energy_eV_per_atom": 5.55, "band_gap_eV": 0.0, "states_at_fermi_level_per_eV_per_atom": 0.35, "unenhanced_sommerfeld_coefficient_mJ_per_K2_per_mol_of_atoms": 0.82, "density_g_per_cm3": 12.24, "volume_Å3_per_atom": 12.76, "magnetic_order": "none", "formation_energy_with_spin_orbit_eV_per_atom": -0.461, "band_gap_with_spin_orbit_eV": 0.0, "states_at_fermi_level_with_spin_orbit_per_eV_per_atom": 0.35, "dimensions_of_bonding": 3, "is_polar": false, "nearest_neighbours_Å": {"Co–P": 2.32, "Ir–P": 2.32}, "neighbours": {"Co": "4 P at 2.32 Å and 6 Ir at 2.67 Å [CoP₄ tetrahedron]", "Ir": "4 P at 2.32 Å and 6 Co at 2.67 Å [IrP₄ tetrahedron]", "P": "4 Co at 2.32 Å and 4 Ir at 2.32 Å [PCo₄Ir₄ cube]"}, "shortest_distances_of_other_pairs_Å": {"Co–Co": 3.78, "Ir–Ir": 3.78}, "lowest_mixture_of_other_formulas": [{"formula": "Co2P", "space_group": "Fm-3m", "share_of_atoms": 0.5, "formation_energy_eV_per_atom": -0.455, "structure_is_by_analogy": true}, {"formula": "Ir2P", "space_group": "Fm-3m", "share_of_atoms": 0.5, "formation_energy_eV_per_atom": -0.475, "structure_is_from": "the Materials Project"}], "energy_above_that_mixture_meV_per_atom": -8}, "notes_on_the_results": {"notes": ["Through its 4 P, Co shares edges with 6 Ir, and corners with 12 Co (Co–P–Co 109°) and 4 Ir. Through its 4 P, Ir shares edges with 6 Co, and corners with 4 Co and 12 Ir (Ir–P–Ir 109°).", "The formation energy is relative to ferromagnetic fcc Co (lower in r²SCAN than its usual form), fcc Ir and black P (measured enthalpies usually start from red P or else from white P, which lies higher).", "The Co₂P in the mixture lies 50 meV per atom below a measured form, which is in space group Pnma (COD 9009202).", "The relaxed crystal is itself among the listed phases, one from Alexandria.", "No lower state came from starting with parallel or opposed spins."]}, "run_times": {"relaxation_and_ground_state": ["The learned potential PET-OMat, first guess at the structure, which DFT may not use (3 atoms): 11 s on 4 vCPUs (AMD EPYC).", "Our DFT code, r²SCAN single point, 8 runs: from 5 s (3 atoms, 9×9×9 k-mesh, light settings) to 20 s (6 atoms, 512 k-points, spin-polarised, light settings) on 4 vCPUs (AMD EPYC), summing to 73 s.", "Our DFT code, r²SCAN relaxation, 2 runs (3 atoms): 8 s (1,024 k-points, 4 steps) and 16 s (5,488 k-points, 5 steps) on 4 vCPUs (AMD EPYC).", "Our DFT code, r²SCAN single point with band energies (3 atoms, 11×11×11 k-mesh, bands at 177 k-points): 14 s on 4 vCPUs (AMD EPYC).", "Our DFT code, r²SCAN single point with density of states (3 atoms, 15×15×15 k-mesh): 10 s on 4 vCPUs (AMD EPYC).", "Our DFT code, r²SCAN+SOC single point with density of states (3 atoms, 15×15×15 k-mesh): 25 s on 4 vCPUs (AMD EPYC).", "Together these used 10 vCPU-minutes."]}}